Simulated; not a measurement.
{"formula": "CrP4O11", "space_group": "P2_1/c", "property": "electric field gradients and quadrupole couplings", "method": {"name": "r²SCAN+U (U = 1 eV on Cr)", "program": "dft", "known_error": "In our tests on 74 crystals, none a known magnet or with a U, 83 quadrupole couplings lay typically 10% from the measured ones, but small ones can be far off, and in four salts with nearly degenerate d orbitals Fe's Mössbauer splittings were mostly 1.6 to 3 times too large."}, "notes": ["The gradients are for atoms at rest. Vzz is the tensor's principal value of largest size. A coupling is the size of eQVzz/h, for the isotope's tabulated quadrupole moment Q (Stone, IAEA, INDC(NDS)-0833, 2021). A site's number counts its element's sites in the structure's order.", "The gradients are those of the magnetic state, whose order, uneven filling of the orbitals or slight distortion can give a site a gradient or an asymmetry that the structure's symmetry forbids. Where it makes a site's atoms differ, the largest is given. An NQR line leaves out the hyperfine field of that order, which would split it.", "The remaining notes are on the crystal's structure and ground state.", "In our tests on oxides, the gap in r²SCAN with a U missed measured ones by 0.5 eV on average, and was about as often too wide as too narrow.", "r²SCAN+U can choose the wrong magnetic order, or give one to a crystal that really has none."], "caution": "The crystal's structure or ground state is in some doubt; see the notes after the results.", "values": {"sites": {"Cr": {"Vzz_1e21_V_per_m2": -7.68, "asymmetry": 0.29, "isotope": "53Cr", "quadrupole_coupling_size_MHz": 27.9, "highest_NQR_line_MHz": 14.1}, "P1": {"Vzz_1e21_V_per_m2": -9.34, "asymmetry": 0.45}, "P2": {"Vzz_1e21_V_per_m2": -9.87, "asymmetry": 0.5}, "P3": {"Vzz_1e21_V_per_m2": -5.86, "asymmetry": 0.28}, "P4": {"Vzz_1e21_V_per_m2": -6.29, "asymmetry": 0.34}, "O1": {"Vzz_1e21_V_per_m2": 9.64, "asymmetry": 0.07, "Vzz_axis": "towards a neighbouring P", "isotope": "17O", "quadrupole_coupling_size_MHz": 5.96, "highest_NQR_line_MHz": 1.79}, "O2": {"Vzz_1e21_V_per_m2": 9.63, "asymmetry": 0.1, "Vzz_axis": "towards a neighbouring P", "isotope": "17O", "quadrupole_coupling_size_MHz": 5.96, "highest_NQR_line_MHz": 1.78}, "O3": {"Vzz_1e21_V_per_m2": 14.6, "asymmetry": 0.24, "Vzz_axis": "at 17° to its shortest bond (to P)", "isotope": "17O", "quadrupole_coupling_size_MHz": 9.05, "highest_NQR_line_MHz": 2.68}, "O4": {"Vzz_1e21_V_per_m2": 8.2, "asymmetry": 0.15, "Vzz_axis": "towards a neighbouring P", "isotope": "17O", "quadrupole_coupling_size_MHz": 5.07, "highest_NQR_line_MHz": 1.51}, "O5": {"Vzz_1e21_V_per_m2": 14.0, "asymmetry": 0.37, "Vzz_axis": "at 23° to its shortest bond (to P)", "isotope": "17O", "quadrupole_coupling_size_MHz": 8.65, "highest_NQR_line_MHz": 2.53}, "O6": {"Vzz_1e21_V_per_m2": 7.97, "asymmetry": 0.11, "Vzz_axis": "towards a neighbouring P", "isotope": "17O", "quadrupole_coupling_size_MHz": 4.93, "highest_NQR_line_MHz": 1.48}, "O7": {"Vzz_1e21_V_per_m2": 9.02, "asymmetry": 0.16, "Vzz_axis": "towards a neighbouring P", "isotope": "17O", "quadrupole_coupling_size_MHz": 5.59, "highest_NQR_line_MHz": 1.67}, "O8": {"Vzz_1e21_V_per_m2": 9.06, "asymmetry": 0.13, "Vzz_axis": "towards a neighbouring P", "isotope": "17O", "quadrupole_coupling_size_MHz": 5.61, "highest_NQR_line_MHz": 1.68}, "O9": {"Vzz_1e21_V_per_m2": 12.8, "asymmetry": 0.51, "Vzz_axis": "at 27° to its shortest bond (to P)", "isotope": "17O", "quadrupole_coupling_size_MHz": 7.94, "highest_NQR_line_MHz": 2.28}, "O10": {"Vzz_1e21_V_per_m2": 13.2, "asymmetry": 0.42, "Vzz_axis": "at 24° to its shortest bond (to P)", "isotope": "17O", "quadrupole_coupling_size_MHz": 8.17, "highest_NQR_line_MHz": 2.37}, "O11": {"Vzz_1e21_V_per_m2": 14.2, "asymmetry": 0.38, "Vzz_axis": "at 23° to its shortest bond (to P)", "isotope": "17O", "quadrupole_coupling_size_MHz": 8.8, "highest_NQR_line_MHz": 2.57}}}, "structure": {"cell": {"a": 8.542, "b": 12.398, "c": 11.512, "beta": 133.46}, "sites": [["Cr", "4e", 0.0125, 0.0279, 0.2432], ["P", "4e", -0.0023, 0.2178, 0.6067], ["P", "4e", 0.3392, 0.5051, 0.6504], ["P", "4e", 0.3335, 0.1472, 0.6045], ["P", "4e", 0.3639, 0.671, 0.2355], ["O", "4e", 0.0065, 0.1128, 0.6703], ["O", "4e", 0.0437, 0.18, 0.1896], ["O", "4e", 0.1532, 0.2144, 0.5721], ["O", "4e", 0.2177, 0.5405, 0.6909], ["O", "4e", 0.2342, 0.7342, 0.0741], ["O", "4e", 0.2367, 0.6141, 0.2569], ["O", "4e", 0.2467, 0.0156, 0.9869], ["O", "4e", 0.2629, 0.0738, 0.4767], ["O", "4e", 0.4597, 0.0904, 0.7692], ["O", "4e", 0.4764, 0.1018, 0.2579], ["O", "4e", 0.5108, 0.7372, 0.8666]], "relaxed_in": "r²SCAN+U (U = 1 eV on Cr)", "starting_structure": "a calculated one from the Materials Project"}, "ground_state": {"method": "r²SCAN+U", "program": "dft", "energy_above_hull_meV_per_atom": 73, "magnetic_order": "antiferromagnetic", "kind_of_order_is_decided_in_this_method": false}, "notes_on_the_results": {"notes": ["By Löwdin's projections, O11's p orbital along the axis of Vzz holds 1.47 electrons, and the two across it 1.80 each on average; O3's p orbital along the axis of Vzz holds 1.48 electrons, and the two across it 1.82 each on average; O5's p orbital along the axis of Vzz holds 1.48 electrons, and the two across it 1.81 each on average. These counts move charge from anions to cations, so they compare only between sites with like neighbours, and to about 0.03 electron. In our tests such counts followed large changes of a gradient, but not always those of about 10%.", "The remaining notes are on the crystal's structure and ground state.", "The magnetic order is undecided, since the lowest states are too close to rank with confidence.", "The electrons with a U may settle in several states, and this is the lowest that a search found in this cell."]}, "run_times": {"this_property": ["r²SCAN+U single point with electric field gradients (64 atoms, 48 k-points, spin-polarised): 4.6 min on 16 vCPUs (Intel Xeon).", "r²SCAN+U single point (64 atoms, 48 k-points, spin-polarised): 5.5 min on 16 vCPUs (Intel Xeon).", "Together these used 2.7 vCPU-hours."]}}